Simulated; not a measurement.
{"formula": "Sc2Se3", "space_group": "Immm", "property": "spin–orbit splittings at the band edges", "method": {"name": "r²SCAN with spin–orbit coupling", "program": "dft", "known_error": "In our tests on 11 semiconductors with no atom heavier than tellurium, r²SCAN's split-off energies were typically 5% under the measured ones (in Carrier and Wei, arXiv:cond-mat/0403409), while its gaps are usually too narrow, and its spin splittings have had only one test against measurement (Sakano et al., arXiv:1205.3005)."}, "notes": ["The bands, and so the gap, were made self-consistent with spin–orbit coupling, with no atom moved.", "The crystal has an inversion, which with time reversal keeps every level twofold, so no band's spins are split.", "Coordinates of k are in the reciprocal axes of the conventional cell."], "caution": "The crystal's structure or ground state is in some doubt; see the notes after the results.", "structure": {"cell": {"a": 3.825, "b": 5.39, "c": 11.889}, "sites": [["Sc", "4i", 0, 0, 0.161], ["Se", "2b", 0, 0.5, 0.5], ["Se", "4j", 0.5, 0, 0.3193]], "relaxed_in": "r²SCAN", "starting_structure": "a calculated one from the Materials Project"}, "values": {"r²SCAN_gap_without_the_coupling_eV": 0.99, "r²SCAN_gap_with_the_coupling_eV": 0.89, "valence_top_at": "Γ", "conduction_bottom_at": "zone-boundary point k = (0, 0, 1)", "valence_split_off_energy_eV": 0.43, "valence_spin_splitting_meV": 0, "valence_spin_splitting_coefficient_α_eV_Å": 0, "conduction_spin_splitting_meV": 0, "conduction_spin_splitting_coefficient_α_eV_Å": 0}, "measured": ["Measured on Sc2Se3 (Fddd): band gap 2.13 eV."], "ground_state": {"method": "r²SCAN", "program": "dft", "energy_above_hull_meV_per_atom": 27, "magnetic_order": "none"}, "notes_on_the_results": {"notes": ["Without the coupling, the valence edge at Γ has three levels within 247 meV. With it, the second pair of levels there lies 150 meV lower than the first, and the third 540 meV lower. That fits one threefold level which the crystal field has split, with a split-off energy of 431 meV, though the levels' orbitals weren't examined.", "Without the coupling, the conduction edge isn't a threefold level that lies clear of the other bands, so it gets no split-off energy.", "The remaining notes are on the crystal's structure and ground state.", "The crystal lies 27 meV per atom above another structure of this formula, one from the Materials Project in space group Fddd.", "At its size, the gap in r²SCAN is typically 20 to 40% too narrow, by our tests, and can be under half the real one."]}, "run_times": {"this_property": ["r²SCAN+SOC single point with band energies (5 atoms, 128 k-points, with a search for the band edges over many further k-points): 9 s on 16 vCPUs (AMD EPYC)."]}}